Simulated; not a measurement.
{"formula": "DyNi2Ga3", "space_group": "P6/mmm", "property": "dilute substitutional solute", "of": {"solute": "Si"}, "method": {"name": "r²SCAN supercell, relaxed in a fixed cell and corrected for its strain", "program": "our DFT code", "known_error": "In pure non-magnetic metals, plain r²SCAN missed 22 measured heats of solution by 0.13 eV on average and up to 0.5, 32 changes of volume by 0.6 Å³ and up to 3.8, with transition metals' the worst, and 18 bindings with a vacancy by 0.07 eV and up to 0.2, and all three heats at saturation were 0.3 to 0.7 eV too high; no compound was checked."}, "notes": ["One atom of Si took the place of one of Ga or Dy or Ni in a supercell of 54 atoms that repeats every 9.8 Å, and the atoms were relaxed in the fixed cell. Each of five unlike sites was calculated.", "An element's sites are numbered in the order in which the structure lists them.", "The remaining notes are on the crystal's structure and ground state.", "Dy is calculated as trivalent, with its 4f electrons held in the core, so their moment and levels are left out. Its PAW file is pslibrary's, regenerated with an added f projector that was set by agreement with VASP."], "structure": {"cell": {"a": 8.911, "c": 4.023}, "sites": [["Dy", "1a", 0, 0, 0], ["Dy", "2d", "1/3", "2/3", 0.5], ["Ni", "6l", 0.1827, 0.3654, 0], ["Ga", "3f", 0.5, 0, 0], ["Ga", "6k", 0.2925, 0, 0.5]], "relaxed_in": "r²SCAN", "starting_structure": "a calculated one from the Materials Project"}, "values": {"replaces": "Ga", "site": ["Ga", "3f", 0.5, 0, 0], "heat_of_solution_from_its_element_eV": -0.6, "chemical_potential_of_the_replaced_atom_for_that_heat_from_its_element_eV": -0.51, "heat_of_solution_at_saturation_eV": 0.55, "change_of_volume_Å3_per_solute_atom": -2.8}, "ground_state": {"method": "r²SCAN", "program": "our DFT code", "energy_above_hull_meV_per_atom": 7, "magnetic_order_without_4f_moments": "none"}, "notes_on_the_results": {"notes": ["Its heat of solution on Ga1 is −0.60 eV, counted from Si (space group Fd-3m), so dissolving it gives off heat. That is for the growth of the host that favours the solute most, with a chemical potential, counted from the element at 0 K, of −0.51 eV for Ga, in equilibrium with solid Ni₂Ga₃ from the Materials Project, solid Dy₂Ni₃Ga₅ from Alexandria and solid DyNi₃Ga₂ from the Materials Project. The heat would be −0.52 eV on Ga2, 0.75 eV on Dy1, 1.09 eV on Ni and 1.95 eV on Dy2, in the growth that favours each. At saturation the heat on Ga1 is 0.55 eV, with chemical potentials, counted from the elements at 0 K, of −1.15 eV for Si and −0.51 eV for Ga, in equilibrium with solid Ni₂Ga₃ from the Materials Project, solid Dy₂Ni₃Ga₅ from Alexandria, solid DyNi₃Ga₂ from the Materials Project and solid DyNi₅Si₃ from the Materials Project. That heat depends on how stable solid Dy₂Ni₃Ga₅ really is, for which only a predicted structure was used. The higher the heat at saturation, the less dissolves.", "With the Si on Ga1, relaxing moves the nearest atoms: 4 Ni by 0.09 Å inwards; 4 Ga by 0.01 Å outwards. The Si stays on the site, and as nearest neighbours has 4 Ni at 2.37 Å and 4 Ga at 2.75 Å. By the cell's stress and the host's bulk modulus, each atom of Si would shrink the crystal by 2.8 Å³, or 18% of a mean atom's volume. This state has no moments, and no run started with one on the solute.", "On Ga2 the Si would change the volume by −2.3 Å³, and has 4 Ni at 2.37 Å and 4 Ga at 2.58 to 2.78 Å. On Dy1 it would change the volume by −8.7 Å³, and has 6 Ni at 2.59 Å, 12 Ga at 3.07 to 3.62 Å and 1 Dy at 3.57 Å. On Ni it would change the volume by +7.0 Å³, and has 6 Ga at 2.54 to 2.59 Å, 2 Ni at 2.70 Å and 1 Dy at 2.90 Å. On Dy2 it would change the volume by +1.4 Å³, ends 1.44 Å off the site, and has 3 Ni at 2.26 Å.", "No site between the atoms was calculated. Each cell was relaxed again after the Si had been pushed 0.3 Å off its place, so that no symmetry could hold it. That lowered the cell's energy by 0.03 eV for the lone Si on Dy1 and 1.01 eV for the lone Si on Dy2, and the results above are for those forms. A lower form may still have been missed. Zero-point motion and the entropy of vibrations are left out. The 4f electrons of Dy are held in the core, so their moments are left out, and their number can't change."]}, "run_times": {"this_property": ["Choice of a supercell: 2 s on 16 vCPUs (AMD EPYC).", "Our DFT code, r²SCAN single point, 17 runs: from 83 s (54 atoms, 3×3×3 k-mesh, spin-polarised) to 13 min (54 atoms, 176 k-points) on 16 vCPUs (Intel Xeon), summing to 82 min.", "Our DFT code, r²SCAN relaxation in a fixed cell, 17 runs (54 atoms, 3×3×3 k-mesh): from 25 s (4 steps) to 4.7 min (10 steps) on 16 vCPUs (Intel Xeon), summing to 30 min.", "Together these used 30 vCPU-hours.", "Its runs, timed or not, include those on the perfect crystal, but not any shared ones behind its elements' energies and its competing phases."]}}